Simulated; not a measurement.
{"formula": "Dy2O3", "space_group": "Ia-3", "property": "an insulator's quasiparticle gap, as photoemission measures it", "method": {"name": "G₀W₀, starting from the crystal as relaxed in r²SCAN", "program": "dft", "settings": {"start": "PBE"}, "as_run": ["G₀W₀ from PBE, by the DFT code, on the structure that r²SCAN relaxed in the DFT code, with the screening's full dependence on frequency and without spin–orbit coupling or phonons."], "by_quantity": ["band gap, least direct gap: G₀W₀ from PBE"], "in_general": "One step of many-body perturbation theory corrects a starting functional's band edges for screened exchange and correlation. Excitons, phonons and spin–orbit coupling, which usually lower absorption edges, are left out. Started from r²SCAN it averaged 0.1 eV above 24 simple solids' measured gaps, and started from HSE06 0.3, scattering by 0.2. From r²SCAN, shallow filled d levels left gaps too narrow, by 1.4 eV in CuCl and 0.5 in ZnO, probably partly because our basis is incomplete. The DFT code calculates the quasiparticle levels. Our own scripts extrapolate them in plane waves and k-points, interpolate the corrections onto the crystal's denser bands, and for heavy atoms may estimate spin–orbit coupling from its effect in r²SCAN.", "caveats": ["One step of GW depends on its start. From PBE it usually leaves gaps too narrow, most with shallow filled d levels, or where it more than doubles PBE's gap.", "Our PAW files hold the 4f electrons of Dy in the core, as those of a trivalent ion, so its 4f moments and levels are left out unless a method treats that shell by name."]}, "notes": ["G₀W₀ from PBE, by the DFT code, on the structure that r²SCAN relaxed in the DFT code, with the screening's full dependence on frequency and without spin–orbit coupling or phonons.", "The 4f electrons of Dy are held in the core, so this is the gap between the other bands, and any 4f level inside it is missed. There is no harder PAW file with that core, so every run has the usual one for Dy."], "structure": {"cell": {"a": 10.598}, "sites": [["Dy", "8a", 0, 0, 0], ["Dy", "24d", 0.2825, 0, 0.25], ["O", "48e", 0.0986, 0.141, 0.6295]], "relaxed_in": "r²SCAN", "starting_structure": "a calculated one from the Materials Project"}, "values": {"band_gap_by_G₀W₀_from_PBE_in_eV": 5.82, "least_direct_gap_by_G₀W₀_from_PBE_in_eV": 5.85, "excess_of_the_least_direct_gap_over_the_band_gap_by_G₀W₀_from_PBE_in_eV": 0.02}, "notes_on_the_results": {"notes": ["Band gap by G₀W₀: 5.82 eV, indirect, from a point near k = (0.5, 0, 0) to Γ. At their nearest, the two edges' k-points lie 0.30 Å⁻¹ apart. The least direct gap is 5.85 eV, at Γ. Other k-points, in another valley or along a flat band, lie so near an edge in energy that whether the gap is direct is too close to tell. Taken at face value, the valence band is 0.02 eV lower at Γ than at a point near k = (0.5, 0, 0). Here k is in the reciprocal axes of the conventional cell.", "In PBE, G₀W₀'s two edge states lie 4.00 eV apart. With bare exact exchange in place of PBE's exchange and correlation they would lie 13.5 eV apart, so screening takes back 7.7 eV. The quasiparticles' weights Z are 0.76 at the top and 0.84 at the bottom.", "Convergence: 8 k-points, with the screening and the empty bands cut off at 100 eV, give an unconverged 5.23 eV. Extrapolating the mesh, from 2 and 8 points, changes that by +0.01 eV. Extrapolating the basis, by runs with harder PAW files and cutoffs of up to 260 eV on a coarser mesh, and by a remainder that is fitted to higher cutoffs in small cells, changes it by +0.58 eV. The numerical error is about ±0.10 eV, mostly from the basis."], "on_the_method": {"caveats": ["The numerical error is about ±0.10 eV, mostly from the basis."], "uncertainty_of_the_calculation": {"band gap": "0.1 eV"}}}, "run_times": {"this_calculation": ["G₀W₀@PBE quasiparticle energies with their ground state, 2 runs (40 atoms, 1,511 bands, 100 eV screening cutoff): 6.5 min (1 k-point) and 12 min (2 k-points) on 4 vCPUs (AMD EPYC).", "G₀W₀@PBE quasiparticle energies with their ground state, 3 runs (40 atoms): from 1.9 min (1 k-point, 1,614 bands, 105 eV screening cutoff) to 15 min (2×2×2 k-mesh, 1,511 bands, 100 eV screening cutoff) on 16 vCPUs (AMD EPYC), summing to 25 min.", "G₀W₀@PBE quasiparticle energies with their ground state (40 atoms, 1 k-point, 5,826 bands, 260 eV screening cutoff): 13 min on 60 vCPUs (AMD EPYC).", "Together these used 21 vCPU-hours."]}}